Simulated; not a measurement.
{"formula": "BaCuZn2F8", "space_group": "P-1", "property": "magnetic ground state among collinear orders", "method": {"name": "r²SCAN", "program": "dft", "known_error": "On insulators without a U in our tests, it told rightly whether a magnet has a net moment or is an antiferromagnet in 124 of 135, missed measured ordered moments by 0.4 μB on average, and gave an order to 9 of 22 that really have none. Its competing phases and elements may have used any of our builds. Put on one zero, their energies agreed within 0.13 meV per atom in nine of ten, but about one magnetic run in fifty ended in another state."}, "notes": ["The moments are spins alone, and a site's is that within a sphere whose radius is about 0.4 of its atom's shortest bond.", "A label such as F1 counts that element's sites, in the structure's order."], "caution": "Some of these results are doubtful; see the notes after them.", "values": {"magnetic_order": "ferromagnetic", "kind_of_order_is_decided_in_this_method": false, "net_moment_μB_per_formula_unit": 1.0, "magnetisation_T": 0.067, "site_moments_μB": {"Cu": 0.78, "F1": 0.05, "F2": 0.04}}, "structure": {"cell": {"a": 4.589, "b": 5.078, "c": 7.572, "alpha": 85, "beta": 90.75, "gamma": 83.06}, "sites": [["Ba", "1a", 0, 0, 0], ["Cu", "1b", 0, 0, 0.5], ["Zn", "2i", 0.4651, 0.4556, 0.6868], ["F", "2i", 0.1333, 0.772, 0.324], ["F", "2i", 0.1554, 0.7554, 0.71], ["F", "2i", 0.3542, 0.2827, 0.4782], ["F", "2i", 0.4368, 0.2729, 0.9164]], "relaxed_in": "r²SCAN", "starting_structure": "a calculated one from the Alexandria database"}, "ground_state": {"method": "r²SCAN", "program": "dft", "energy_above_hull_meV_per_atom": 102}, "notes_on_the_results": {"notes": ["The lowest orders that were compared lie within 1 meV per magnetic atom of each other, so in this method the crystal would order only below about 10 K, if at all, unless other pairs of spins couple more strongly.", "The magnetic order is undecided, since the lowest states are too close to rank with confidence. One of them has opposed spins and no net moment, and the values are for another.", "This is the lowest state found from nine collinear starts. With the full k-points, and relaxed only where that promised a gain, the best other state, in which the share of Cu–Cu pairs that are opposed is all at 4.59 Å, all at 5.08 Å and all at 7.57 Å, lies within 0.1 meV per Cu of it.", "Without a U, the gap in r²SCAN of a compound with moments on an open d shell can be several times too narrow."]}}